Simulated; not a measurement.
{"formula": "GdInO3", "space_group": "Pnma", "property": "dielectric response", "method": {"name": "r²SCAN finite displacements for the vibrations and the Born charges, by forces and Berry phases, and HSE06 perturbation theory for the electronic permittivity, at 0 K, in its magnetic order", "program": "dft", "known_error": "In our tests of this method on magnetic insulators in which HSE06 gave a value, most of them with a U, the electronic permittivity was typically 5% from the measured one (12 crystals, whose mean errors reached 10%), and the static one typically 7% (15, many measured at room temperature, whose mean errors reached 21%)."}, "notes": ["The indices and the reflectance, at normal incidence, hold well below the gap and above the vibrations, and the polarisability is by Clausius and Mossotti's relation. A single permittivity is a mean over directions, and the single index and the reflectance follow from the mean electronic permittivity. The principal indices are listed lowest first, and the birefringence is their spread.", "Tensors have x along a and y in the plane of a and b, and a Born tensor is that of the atom at its site's listed position, with a row for each direction of the field. An element's sites are numbered in the structure's order.", "The listed frequencies are harmonic, at Γ and transverse, with each degenerate set given once. Stability away from Γ wasn't calculated.", "The remaining notes are on the crystal's structure and ground state.", "The gap in r²SCAN is typically 20 to 30% too narrow, by our tests.", "r²SCAN can choose the wrong magnetic order, or give one to a crystal that really has none."], "caution": "Some of these results are doubtful; see the notes after them.", "structure": {"cell": {"a": 5.863, "b": 8.125, "c": 5.542}, "sites": [["Gd", "4c", 0.0637, 0.25, 0.4786], ["In", "4a", 0, 0, 0], ["O", "4c", 0.4379, 0.25, 0.6361], ["O", "8d", 0.1919, 0.5704, 0.6879]], "relaxed_in": "r²SCAN", "starting_structure": "a guess, made by putting other elements into a known structure and scaling its cell"}, "values": {"static_permittivity": 26.6, "electronic_permittivity": 4.15, "ionic_permittivity": 22.4, "refractive_index": 2.04, "principal_refractive_indices": [2.01, 2.049, 2.054], "birefringence": 0.044, "reflectance_below_the_gap": 0.117, "electronic_polarisability_Å3_per_formula_unit": 8.07, "static_permittivity_tensor": [[19.0, 0, 0], [0, 39.1, 0], [0, 0, 21.6]], "electronic_permittivity_tensor": [[4.22, 0, 0], [0, 4.04, 0], [0, 0, 4.2]], "born_charges_e": [{"site": "Gd", "mean": 3.93, "tensor": [[4.17, 0, 0.14], [0, 3.5, 0], [0.25, 0, 4.11]]}, {"site": "In", "mean": 3.36, "tensor": [[3.4, -0.1, 0.11], [-0.09, 3.36, 0.01], [0.13, 0.13, 3.33]]}, {"site": "O1", "mean": -2.47, "tensor": [[-2.25, 0, -0.57], [0, -2.41, 0], [-0.54, 0, -2.74]]}, {"site": "O2", "mean": -2.41, "tensor": [[-2.66, 0.22, 0.03], [0.28, -2.22, 0], [0, 0, -2.35]]}], "infrared_active_frequencies_cm-1": [83, 91, 107, 125, 141, 152, 179, 182, 187, 217, 231, 237, 259, 262, 293, 342, 364, 398, 411, 488, 510, 512, 519, 532, 572], "permittivity_that_each_adds": [8.5, 0.69, 0.34, 0.56, 2.21, 0.33, 0.75, 1.3, 0.08, 1.73, 0.08, 0.4, 0.28, 1.33, 0.78, 0.13, 1.19, 0.97, 0.35, 0.07, 0.0, 0.13, 0.0, 0.16, 0.07], "other_optical_frequencies_cm-1": [51, 90, 94, 102, 104, 120, 125, 136, 156, 164, 196, 220, 231, 254, 288, 297, 325, 338, 376, 393, 408, 420, 422, 425, 440, 459, 462, 521, 549, 555, 613, 618], "highest_polar_longitudinal_frequency_cm-1": 648}, "measured": ["Measured on GdInO3 (P63cm): highest zone-centre phonon 607 cm⁻¹ (powder, Raman scattering)."], "ground_state": {"method": "r²SCAN", "program": "dft", "energy_above_hull_meV_per_atom": 26, "magnetic_order": "antiferromagnetic", "kind_of_order_is_decided_in_this_method": false}, "notes_on_the_results": {"notes": ["Perturbation theory here doesn't take r²SCAN with spin, so the electronic permittivity is HSE06's, on the same structure. The field's k-mesh was a little too coarse. So HSE06's response is corrected by half of the change that PBEsol shows from that mesh to a converged one, since HSE06's electronic permittivity changed by about that share in our tests. Uncorrected, the mean electronic permittivity is 4.12.", "Of the 22.4 that the ions add to the mean permittivity, 8.50 comes from the vibration at 83 cm⁻¹ (kinetic energy 61% O, 26% In and 13% Gd) and 2.21 from that at 141 cm⁻¹ (42% Gd, 34% In and 24% O). The polar vibrations' mean frequency, weighted by what each adds and taken over inverse squares, is 116 cm⁻¹.", "The lowest optical vibration's kinetic energy is 45% Gd, 37% O and 19% In, and the highest one's 100% O.", "The structure's symmetry forbids piezoelectricity.", "For comparison, the crystal was relaxed again and calculated wholly in PBEsol. Its volume there is 0.9% smaller. That gives a mean electronic permittivity of 4.94 and a static one of 30.7, with the lowest vibration at 36 cm⁻¹. That relaxation, and any run in PBEsol with phonons or Berry phases, count in this record's times, but not in its values.", "The remaining notes are on the crystal's structure and ground state.", "The crystal lies 26 meV per atom above another structure of this formula, a measured one (COD 7237332) in space group P6_3cm.", "The magnetic order is undecided, since the lowest states are too close to rank with confidence."]}, "run_times": {"this_property": ["r²SCAN finite-difference Γ-point phonons with their ground state (20 atoms, 36 k-points, spin-polarised): 11 min on 16 vCPUs (AMD EPYC).", "r²SCAN single point with Berry-phase polarisation, 5 runs (20 atoms, 48 k-points, spin-polarised): 3.1 to 3.5 min each on 4 vCPUs (AMD EPYC), summing to 16 min.", "r²SCAN single point with Berry-phase polarisation, 13 runs (20 atoms, 48 k-points, spin-polarised): 72 s to 2.1 min each on 16 vCPUs, summing to 20 min.", "HSE06 single point (20 atoms, 12 k-points, spin-polarised): 36 s on 16 vCPUs (AMD EPYC).", "HSE06 DFPT permittivity and Born charges with their ground state (20 atoms, 12 k-points, spin-polarised): 19 min on 16 vCPUs (AMD EPYC).", "PBEsol single point, 3 runs (20 atoms, spin-polarised): from 20 s (36 k-points) to 70 s (150 k-points) on 4 vCPUs (AMD EPYC), summing to 2.5 min.", "PBEsol single point with band energies, 4 runs (20 atoms, 150 k-points, spin-polarised): from 22 s (bands at 4 k-points) to 38 s (bands at 72 k-points) on 16 vCPUs (AMD EPYC), summing to 2.0 min.", "PBEsol DFPT permittivity and Born charges with their ground state, 2 runs (20 atoms, spin-polarised): 60 s (12 k-points) and 4.5 min (72 k-points, 288-point k-mesh for the field's response in a reduced basis) on 16 vCPUs (AMD EPYC).", "PBEsol relaxation (20 atoms, 36 k-points, spin-polarised, 6 steps): 19 s on 16 vCPUs (AMD EPYC).", "PBEsol DFPT Γ-point phonons, permittivity and Born charges with their ground state (20 atoms, 72 k-points, 288-point k-mesh for the field's response in a reduced basis, spin-polarised): 18 min on 16 vCPUs (AMD EPYC).", "Together these used 22 vCPU-hours."]}}